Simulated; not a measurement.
{"formula": "Li2CaIrCl8", "space_group": "P-1", "property": "band gap", "method": {"name": "HSE06, without phonons or spin–orbit coupling", "program": "The DFT code (and the DFT code for the ground state's spin–orbit coupling)", "known_error": "In our one test on a magnet of a 4d or 5d metal HSE06's gap was about 2 eV wider than the measured one, and in 44 magnetic insulators of 3d metals it missed by 0.7 eV on average."}, "notes": ["Whether the gap is direct is judged in the zone of the magnetic cell, which is twice as large as the crystal's primitive cell and folds its bands.", "Spin–orbit coupling, which is left out, may change this gap.", "An atomic sphere holds only a third to three quarters of a 4d or 5d ion's spin.", "The remaining notes are on the crystal's structure and ground state.", "The magnetic orders were compared without spin–orbit coupling, which is strong on Ir, and can change which is lowest.", "r²SCAN+rVV10 can choose the wrong magnetic order, or give one to a crystal that really has none."], "structure": {"cell": {"a": 6.155, "b": 6.262, "c": 7.753, "alpha": 69.96, "beta": 88.2, "gamma": 79.17}, "sites": [["Li", "2i", 0.4601, 0.3337, 0.1929], ["Ca", "1a", 0, 0, 0], ["Ir", "1b", 0, 0, 0.5], ["Cl", "2i", 0.0793, 0.2625, 0.2139], ["Cl", "2i", 0.1282, 0.2214, 0.6472], ["Cl", "2i", 0.3512, 0.783, 0.5176], ["Cl", "2i", 0.4036, 0.7364, 0.0691]], "relaxed_in": "r²SCAN+rVV10", "starting_structure": "a calculated one from the Alexandria database"}, "values": {"band_gap_eV": 1.53, "gap_type": "indirect, but nearly direct", "least_direct_gap_eV": 1.55, "band_gap_with_spin_orbit_eV": null, "sizes_of_the_largest_moments_within_atomic_spheres_μB": {"Ir": 0.56}}, "ground_state": {"method": "r²SCAN+rVV10", "program": "The DFT code, and the DFT code for spin–orbit coupling, in r²SCAN's locally collinear form", "energy_above_hull_meV_per_atom": 43, "band_gap_eV": 0.46, "band_gap_with_spin_orbit_eV": 0.52, "magnetic_order": "antiferromagnetic"}, "notes_on_the_results": {"notes": ["HSE06 with spin–orbit coupling isn't set up here for magnets. The change that the coupling makes in r²SCAN+rVV10 would leave a gap of 1.59 eV, but what it does to this partly filled shell there needn't hold in HSE06.", "The remaining notes are on the crystal's structure and ground state.", "Spin–orbit coupling takes the ground state's largest spin moment from 0.49 to 0.26 μB.", "The two runs' gaps are 0.54 eV with the coupling and 0.48 eV without it, and the gap that is given adds that change to the ground state's own. The spins' common axis was held where it started, and another may be lower in energy.", "With spin–orbit coupling, Ir's spin density can point many ways within each atom, and r²SCAN has no unique form for that. The run with it takes the locally collinear form, which follows the spin's direction at each point. The gap and Ir's spin can depend strongly on that choice, and on the code. The projected form, which is the DFT code's default and takes only the spin along one axis, tends to give narrower gaps, and the multicollinear form wider ones. None is known to be the most accurate."]}, "run_times": {"this_property": ["HSE06 single point with band energies (24 atoms, 18 k-points, bands at 9 k-points, spin-polarised): 65 s on 32 vCPUs (Intel Xeon)."]}}